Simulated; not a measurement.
{"formula": "LiBaAcO3", "space_group": "Cmcm", "property": "band gap", "method": {"name": "HSE06, without phonons or spin–orbit coupling, but for the values that name the coupling", "program": "dft", "known_error": "In our tests on crystals other than halides to which it gave 4 to 6 eV, HSE06 missed 14 measured band gaps by 0.4 eV on average, nearly always too narrow, and 28 edges of absorption by as much, either way."}, "notes": ["The change that spin–orbit coupling makes to the gap is from HSE06 made self-consistent with it.", "Coordinates of k are in the reciprocal axes of the conventional cell."], "structure": {"cell": {"a": 3.728, "b": 11.529, "c": 9.774}, "sites": [["Li", "4c", 0, 0.4698, 0.25], ["Ba", "4c", 0, 0.7489, 0.25], ["Ac", "4a", 0, 0, 0], ["O", "4c", 0, 0.0668, 0.25], ["O", "8f", 0, 0.3765, 0.0907]], "relaxed_in": "r²SCAN", "starting_structure": "a calculated one from the Alexandria database"}, "values": {"band_gap_eV": 4.29, "gap_type": "indirect", "valence_top_at": "zone-boundary point k = (0.5, 0.5, 0)", "conduction_bottom_at": "zone-boundary point k = (0, 1, 0)", "least_direct_gap_eV": 4.58, "least_direct_gap_at": "zone-boundary point k = (0, 1, 0)", "band_gap_with_spin_orbit_eV": 4.01, "least_direct_gap_with_spin_orbit_eV": 4.4}, "ground_state": {"method": "r²SCAN", "program": "dft", "energy_above_hull_meV_per_atom": 66, "band_gap_eV": 3.39, "band_gap_with_spin_orbit_eV": 3.14, "magnetic_order": "none"}, "run_times": {"this_property": ["HSE06 single point with band energies (12 atoms, 24 k-points, bands at 4 k-points): 16 s on 16 vCPUs (Intel Xeon).", "HSE06 single point (12 atoms, 24 k-points): 11 s on 16 vCPUs (Intel Xeon).", "HSE06+SOC single point (12 atoms, 24 k-points): 4.4 min on 32 vCPUs (Intel Xeon).", "Together these used 2.5 vCPU-hours."]}}